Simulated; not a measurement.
{"formula": "NaP", "space_group": "P2_12_12_1", "property": "phonon spectrum", "method": {"name": "harmonic phonons by finite displacements in r²SCAN", "program": "The DFT code for the forces and phonopy 4.13 for the dynamical matrices, with our own scripts for the force constants, their interpolation and the sums", "known_error": "In our tests of r²SCAN on insulators without moments, the highest optical frequency at Γ, without any longitudinal shift, was typically 1.3% from the measured one (91 crystals) and the entropy at 298 K 1.2% (62), with nine in ten within about 6 and 4%, but one soft polar mode was 30% too low. Those tests had phonopy's usual interpolation, and not this one, which hasn't been tested against measurement. It's least sure for the softest sound waves, which it can make too stiff or too soft, and so for the displacements, above all in layers, chains or molecules."}, "notes": ["The force constants are from frozen waves at 8 distinct wavevectors, on a superlattice that is at least 11 Å across. One further wave was calculated apart, and the interpolation doesn't use it.", "The LO–TO splitting is from Born charges and ε∞ found by perturbation theory with r²SCAN.", "The optical frequencies at Γ are without the shift of the longitudinal modes.", "The sums over the modes are given whether or not the crystal survives to each temperature, and leave out anharmonicity and thermal expansion.", "An instability between the calculated wavevectors could be missed, as could a weak one to a uniform strain.", "The Debye temperature is that of a Debye spectrum with the same mean frequency, and can lie far from the usual one, which rests on the sound waves.", "Wavevectors q are in the reciprocal axes of the conventional cell.", "The remaining notes are on the crystal's structure and ground state.", "The gap in r²SCAN is typically 20 to 30% too narrow, by our tests."], "values": {"has_imaginary_modes": false, "highest_frequency_cm-1": 404, "optical_frequencies_at_gamma_cm-1": [51, 59, 66, 82, 99, 99, 104, 117, 123, 126, 137, 137, 141, 141, 154, 155, 162, 167, 168, 171, 173, 175, 177, 181, 183, 189, 197, 205, 205, 213, 229, 248, 248, 259, 260, 265, 276, 351, 356, 372, 378, 386, 387, 396, 396], "highest_longitudinal_frequency_at_gamma_cm-1": 397, "frequencies_at_zone_boundary_cm-1": {"q = (0, 1/2, 1/2)": [32, 32, 77, 77, 83, 83, 83, 83, 100, 100, 120, 120, 131, 131, 138, 138, 155, 155, 159, 159, 160, 160, 166, 166, 169, 169, 195, 195, 196, 196, 206, 206, 218, 218, 248, 248, 262, 262, 274, 274, 354, 354, 374, 374, 386, 386, 397, 397], "q = (0, 0, 1/2)": [35, 35, 49, 49, 62, 62, 88, 88, 97, 97, 114, 114, 130, 130, 140, 140, 148, 148, 160, 160, 168, 168, 171, 171, 179, 179, 180, 180, 199, 199, 207, 207, 224, 224, 249, 249, 265, 265, 273, 273, 354, 354, 375, 375, 387, 387, 396, 396], "q = (0, 1/2, 0)": [42, 42, 55, 55, 87, 87, 99, 99, 105, 105, 113, 113, 133, 133, 138, 138, 148, 148, 155, 155, 160, 160, 167, 167, 174, 174, 187, 187, 202, 202, 211, 211, 215, 215, 250, 250, 258, 258, 276, 276, 354, 354, 374, 374, 386, 386, 397, 397], "q = (1/2, 0, 0)": [42, 42, 80, 80, 98, 98, 102, 102, 103, 103, 109, 109, 122, 122, 132, 132, 147, 147, 148, 148, 157, 157, 168, 168, 179, 179, 193, 193, 196, 196, 203, 203, 215, 215, 233, 233, 283, 283, 289, 289, 359, 359, 361, 361, 402, 402, 403, 403], "q = (1/2, 0, 1/2)": [45, 45, 81, 81, 93, 93, 98, 98, 108, 108, 109, 109, 126, 126, 128, 128, 147, 147, 149, 149, 167, 167, 167, 167, 178, 178, 186, 186, 192, 192, 201, 201, 218, 218, 234, 234, 285, 285, 288, 288, 359, 359, 361, 361, 402, 402, 402, 402], "q = (1/2, 1/2, 0)": [67, 67, 79, 79, 89, 89, 93, 93, 113, 113, 121, 121, 122, 122, 132, 132, 141, 141, 143, 143, 163, 163, 167, 167, 176, 176, 181, 181, 194, 194, 209, 209, 224, 224, 230, 230, 284, 284, 288, 288, 359, 359, 360, 360, 402, 402, 403, 403], "q = (1/2, 1/2, 1/2)": [71, 71, 71, 71, 92, 92, 92, 92, 114, 114, 114, 114, 128, 128, 128, 128, 144, 144, 144, 144, 162, 162, 162, 162, 185, 185, 185, 185, 196, 196, 196, 196, 228, 228, 228, 228, 286, 286, 286, 286, 360, 360, 360, 360, 403, 403, 403, 403]}, "dispersion_cm-1": {"(ζ, 0, 0)": {"ζ = 0": [0, 0, 0, 51, 59, 66, 82, 99, 99, 111, 117, 123, 126, 137, 137, 141, 142, 154, 155, 162, 168, 168, 172, 173, 175, 177, 181, 183, 190, 205, 205, 213, 219, 231, 248, 248, 259, 260, 265, 276, 351, 356, 372, 378, 386, 387, 396, 396], "ζ = 1/4*": [20, 49, 56, 63, 73, 79, 88, 96, 102, 108, 113, 123, 123, 132, 137, 139, 140, 146, 152, 157, 162, 168, 169, 172, 174, 182, 185, 188, 192, 196, 203, 212, 217, 230, 230, 242, 269, 273, 278, 287, 354, 358, 366, 369, 392, 393, 401, 402], "ζ = 1/2": [42, 42, 80, 80, 98, 98, 102, 102, 103, 103, 109, 109, 122, 122, 132, 132, 147, 147, 148, 148, 157, 157, 168, 168, 179, 179, 193, 193, 196, 196, 203, 203, 215, 215, 233, 233, 283, 283, 289, 289, 359, 359, 361, 361, 402, 402, 403, 403]}, "(0, ζ, 0)": {"ζ = 0": [0, 0, 0, 51, 59, 82, 84, 99, 99, 104, 117, 123, 127, 137, 137, 141, 141, 154, 155, 162, 167, 168, 171, 173, 175, 177, 183, 189, 197, 205, 205, 213, 215, 229, 248, 250, 259, 261, 265, 276, 351, 356, 373, 378, 386, 387, 396, 396], "ζ = 1/4*": [25, 31, 55, 58, 71, 78, 88, 99, 101, 107, 112, 117, 125, 136, 140, 141, 142, 152, 153, 162, 163, 166, 170, 172, 175, 175, 181, 193, 197, 203, 204, 211, 219, 223, 249, 250, 257, 259, 270, 277, 352, 355, 373, 376, 387, 387, 397, 397], "ζ = 1/2": [42, 42, 55, 55, 87, 87, 99, 99, 105, 105, 113, 113, 133, 133, 138, 138, 148, 148, 155, 155, 160, 160, 167, 167, 174, 174, 187, 187, 202, 202, 211, 211, 215, 215, 250, 250, 258, 258, 276, 276, 354, 354, 374, 374, 386, 386, 397, 397]}, "(0, 0, ζ)": {"ζ = 0": [0, 0, 0, 53, 59, 66, 82, 99, 99, 104, 117, 123, 126, 137, 141, 141, 143, 155, 157, 162, 167, 171, 172, 173, 177, 179, 181, 183, 189, 197, 205, 213, 218, 229, 248, 248, 260, 265, 275, 276, 351, 356, 372, 378, 386, 387, 396, 397], "ζ = 1/4*": [18, 28, 38, 48, 63, 63, 76, 96, 99, 106, 117, 119, 124, 136, 138, 142, 144, 152, 157, 165, 166, 168, 171, 172, 178, 180, 180, 182, 194, 201, 203, 211, 220, 227, 248, 249, 260, 268, 272, 276, 352, 355, 373, 377, 387, 387, 396, 397], "ζ = 1/2": [35, 35, 49, 49, 62, 62, 88, 88, 97, 97, 114, 114, 130, 130, 140, 140, 148, 148, 160, 160, 168, 168, 171, 171, 179, 179, 180, 180, 199, 199, 207, 207, 224, 224, 249, 249, 265, 265, 273, 273, 354, 354, 375, 375, 387, 387, 396, 396]}}, "density_of_states": {"bin_width_cm-1": 25, "percent_of_modes": [0, 3, 5, 8, 10, 12, 14, 10, 9, 4, 3, 5, 0, 0, 8, 5, 3]}, "mean_frequency_cm-1": 196, "mean_frequency_by_element_cm-1": {"Na": 149, "P": 242}, "debye_temperature_of_the_mean_frequency_K": 376, "widest_gap_cm-1": 60, "branch_groups": [{"branches": 36, "range_cm-1": [0, 251], "kinetic_energy_percent": {"Na": 65, "P": 35}}, {"branches": 4, "range_cm-1": [257, 291], "kinetic_energy_percent": {"P": 91}}, {"branches": 4, "range_cm-1": [351, 378], "kinetic_energy_percent": {"P": 98}}, {"branches": 4, "range_cm-1": [386, 404], "kinetic_energy_percent": {"P": 99}}], "zero_point_energy_meV_per_atom": 36.4, "vibrational_free_energy_meV_per_atom": {"50 K": 36, "100 K": 33, "200 K": 15, "298 K": -12, "600 K": -138, "1000 K": -364}, "vibrational_entropy_J_per_K_mol_atoms": {"50 K": 3.1, "100 K": 10.1, "200 K": 22.3, "298 K": 31.1, "600 K": 47.7, "1000 K": 60.3}, "isochoric_heat_capacity_J_per_K_mol_atoms": {"50 K": 6.2, "100 K": 14.2, "200 K": 20.7, "298 K": 22.8, "600 K": 24.4, "1000 K": 24.7}, "isochoric_specific_heat_at_298_K_J_per_g_K": 0.846, "mean_on_site_force_constant_N_per_m": {"Na": 34, "P": 131}, "rms_displacement_along_one_axis_at_298_K_Å": {"Na": 0.167, "P": 0.122}, "rms_displacement_along_one_axis_at_0_K_Å": {"Na": 0.077, "P": 0.057}, "rms_displacement_by_axis_at_298_K_Å": {"Na": {"a": 0.146, "b": 0.195, "c": 0.157}, "P": {"a": 0.117, "b": 0.132, "c": 0.117}}}, "structure": {"cell": {"a": 5.605, "b": 6.02, "c": 10.084}, "sites": [["Na", "4a", 0.1149, 0.1125, 0.4185], ["Na", "4a", 0.1557, 0.3349, 0.7843], ["P", "4a", 0.1121, 0.5566, 0.5338], ["P", "4a", 0.1543, 0.1798, 0.1166]], "relaxed_in": "r²SCAN", "starting_structure": "a measured one from the Crystallography Open Database"}, "ground_state": {"method": "r²SCAN", "program": "dft", "energy_above_hull_meV_per_atom": 0, "magnetic_order": "none"}, "notes_on_the_results": {"notes": ["For the interpolation, each force constant, apart from the dipoles' part, which is summed by Ewald's method, is shared among its pair's periodic images, with weights that fall as the seventh power of their distance, and the shares are then adjusted to meet Born and Huang's conditions of rotational invariance and zero stress. That leaves the modes at the superlattice's own wavevectors as they were calculated.", "Calculated apart, the lowest mode is 17 cm⁻¹ at q = (1/6, 0, 0), where the interpolation gives 15.", "The zone's boundary is listed only where a wave doubles the cell. The softest mode there has 53% of its kinetic energy on Na and 47% on P. Na moves furthest.", "The dispersion's lines are in the reciprocal axes of the conventional cell, and run from Γ up to the wave that doubles the primitive cell. A point with * is interpolated, which is least sure for the lowest branches, and can make a real mode imaginary, or an imaginary one real. At ζ = 0 the longitudinal modes have their shift for that direction."]}, "run_times": {"this_property": ["r²SCAN single point, 2 runs (16 atoms): 18 s (64 k-points) and 25 s (90 k-points) on 4 vCPUs (AMD EPYC).", "r²SCAN single point, 120 runs: from 6 s (16 atoms, 64 k-points) to 67 s (96 atoms, 15 k-points) on 16 vCPUs (AMD EPYC), summing to 35 min.", "r²SCAN DFPT permittivity and Born charges with their ground state (16 atoms, 64 k-points, further k-points of its own for the field's response): 32 s on 16 vCPUs (AMD EPYC).", "phonopy, phonon spectrum and thermal properties from given force constants (16 atoms): 3 s on 4 vCPUs (AMD EPYC).", "phonopy, phonon spectrum and thermal properties from given force constants (16 atoms): 21 s on 1 vCPU (Intel Xeon).", "phonopy, phonon density of states from given force constants (16 atoms): 4 s on 1 vCPU (Intel Xeon).", "phonopy, phonon dispersion from given force constants (16 atoms): 1 s on 1 vCPU (Intel Xeon).", "Together these used 9.4 vCPU-hours."]}}